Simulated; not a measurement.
{"formula": "SrSb2S4", "space_group": "Cc", "property": "Mössbauer parameters", "of": {"nucleus": "121Sb"}, "method": {"name": "r²SCAN+rVV10", "program": "dft", "known_error": "In our tests its isomer shifts missed 16 measured ones by 0.5 mm/s on average, and its quadrupole couplings missed 83 measured ones of various elements, three of them Sb's, by 10% in the median."}, "notes": ["The parameters are for atoms at rest. Velocities are for the γ ray of 37.13 keV. The coupling is eQVzz, for the ground level's tabulated quadrupole moment Q of −543 mb (Stone, IAEA, INDC(NDS)-0833, 2021). A site's number counts its element's sites in the structure's order.", "The isomer shift is against InSb, from the density at the nucleus by a straight line that is fitted to the measured shifts of 16 sites. In our tests that line put InSb itself at +0.47 mm/s, and not at zero. How well it ranks similar crystals hasn't been tested.", "Spin–orbit coupling is left out, which can move the gradients at and beside Sb. In our tests it moved some heavy elements' by next to nothing, and Bi's in Bi₂Se₃ by over half.", "The remaining notes are on the crystal's structure and ground state.", "The gap in r²SCAN+rVV10 is typically 20 to 30% too narrow, by our tests."], "values": {"sites": {"Sb1": {"isomer_shift_mm_per_s": -6.84, "quadrupole_coupling_mm_per_s": 7.78, "Vzz_1e21_V_per_m2": -17.7, "asymmetry": 0.3, "Vzz_axis": "at 29° to its shortest bond (to S)"}, "Sb2": {"isomer_shift_mm_per_s": -5.86, "quadrupole_coupling_mm_per_s": 8.42, "Vzz_1e21_V_per_m2": -19.2, "asymmetry": 0.45, "Vzz_axis": "at 49° to its shortest bond (to S)"}}, "mean_isomer_shift_mm_per_s": -6.35}, "structure": {"cell": {"a": 8.847, "b": 12.286, "c": 7.876, "beta": 123.42}, "sites": [["Sr", "4a", 0, 0.1253, 0], ["Sb", "4a", 0.0154, 0.4885, 0.2365], ["Sb", "4a", 0.3263, 0.2528, 0.8477], ["S", "4a", 0.1117, 0.2628, 0.3647], ["S", "4a", 0.2446, 0.0547, 0.7671], ["S", "4a", 0.2733, 0.4795, 0.087], ["S", "4a", 0.4119, 0.1942, 0.2023]], "relaxed_in": "r²SCAN+rVV10", "starting_structure": "a calculated one from the Alexandria database"}, "ground_state": {"method": "r²SCAN+rVV10", "program": "dft", "energy_above_hull_meV_per_atom": 69, "magnetic_order": "none"}, "notes_on_the_results": {"notes": ["By Löwdin's projections, Sb1's valence shell holds 1.87 s and 2.32 p electrons, of which the p orbital along the axis of Vzz holds 0.86 electrons, and the two across it 0.73 each on average; Sb2's valence shell holds 1.83 s and 2.35 p electrons, of which the p orbital along the axis of Vzz holds 0.91 electrons, and the two across it 0.72 each on average. These counts move charge from anions to cations, so they compare only between sites with like neighbours, and to about 0.03 electron. In our tests an imbalance of under 0.2 electron followed the gradient poorly. In a few test crystals an s electron was worth about −19 mm/s of shift, and a p electron +1.", "The remaining notes are on the crystal's structure and ground state.", "The crystal lies 69 meV per atom above another structure of this formula, one built by analogy with a form of BaSb₂S₄, in space group P2_1/c."]}, "run_times": {"this_property": ["r²SCAN+rVV10 single point with electric field gradients (14 atoms, 105 k-points): 13 s on 16 vCPUs (AMD EPYC).", "r²SCAN+rVV10 single point (14 atoms, 105 k-points): 19 s on 16 vCPUs (AMD EPYC).", "Together these used 8.5 vCPU-minutes."]}}